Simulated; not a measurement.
{"formula": "HfZrCoIr", "space_group": "F-43m", "property": "plasma frequency and Fermi velocity", "method": {"name": "r²SCAN", "program": "The DFT code and BoltzTraP2 26.3.1", "known_error": "In our tests on 28 metals, its plasma frequencies missed the measured ones by 13% in the median and were mostly too high, most of all in the magnets Fe and FeSn, at 1.7 and 2.6 times the measured."}, "notes": ["BoltzTraP2 interpolated the bands from 104 irreducible k-points. The sums over the Fermi surface are at 300 K, without spin–orbit coupling. The plasma frequency is Drude's, unscreened. All electrons are taken to have one mean free path λ, which isn't calculated. Correlations that make electrons heavier are left out.", "These are the figures of the magnetic order that is given, and can change much with that order.", "The remaining notes are on the crystal's structure and ground state.", "r²SCAN puts the magnetic metals Cr, Fe and Co too low in energy beside many of their compounds, so one that has been made can seem unstable, most of all where that element is among its competing phases.", "r²SCAN can give a metal moments that are too large, or that the real one lacks, and can choose the wrong order."], "caution": "The crystal's structure or ground state is in some doubt; see the notes after the results.", "values": {"plasma_frequency_eV": 4.13, "rms_fermi_velocity_1e5_m_per_s": 5.01, "resistivity_times_mean_free_path_1e-16_ohm_m2": 15.0, "spin_polarisation_of_current_percent": 33}, "structure": {"cell": {"a": 6.49}, "sites": [["Hf", "4a", 0, 0, 0], ["Zr", "4b", 0.5, 0.5, 0.5], ["Co", "4c", 0.25, 0.25, 0.25], ["Ir", "4d", 0.75, 0.75, 0.75]], "relaxed_in": "r²SCAN", "starting_structure": "a calculated one from the Alexandria database"}, "ground_state": {"method": "r²SCAN", "program": "dft", "energy_above_hull_meV_per_atom": 7, "magnetic_order": "ferromagnetic", "kind_of_order_is_decided_in_this_method": false}, "notes_on_the_results": {"notes": ["The mean plasma frequency is 3.37 eV for the majority spin and 2.39 eV for the minority spin, which add in squares. In these sums the two spins have 0.35 and 0.09 states per eV and atom, with root-mean-square velocities of 4.59 and 6.38 × 10⁵ m/s. With one relaxation time, the current's spin polarisation is 33%, in favour of the majority spin.", "The remaining notes are on the crystal's structure and ground state.", "The magnetic order is undecided, since the lowest states are too close to rank with confidence."]}, "run_times": {"this_property": ["r²SCAN single point with band energies, 2 runs (4 atoms, 3,456 k-points, spin-polarised): 31 s (bands at 47 k-points) and 37 s (bands at 104 k-points) on 4 vCPUs (AMD EPYC).", "r²SCAN single point with band energies (4 atoms, 3,456 k-points, bands at 320 k-points, spin-polarised): 19 s on 16 vCPUs (AMD EPYC).", "BoltzTraP2, band interpolation and Boltzmann transport, 2 runs (4 atoms): 11 s (8 bands, 104 irreducible k-points) and 12 s (7 bands, 47 irreducible k-points) on 4 vCPUs (Intel Xeon).", "Together these used 11 vCPU-minutes."]}}